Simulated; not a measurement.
{"formula": "Na2CaTiO4", "space_group": "I-42m", "property": "spin–orbit splittings at the band edges", "method": {"name": "r²SCAN with spin–orbit coupling", "program": "dft", "known_error": "In our tests on 11 semiconductors with no atom heavier than tellurium, r²SCAN's split-off energies were typically 5% under the measured ones (in Carrier and Wei, arXiv:cond-mat/0403409), while its gaps are usually too narrow, and its spin splittings have had only one test against measurement (Sakano et al., arXiv:1205.3005)."}, "notes": ["The bands, and so the gap, were made self-consistent with spin–orbit coupling, with no atom moved.", "Coordinates of k are in the reciprocal axes of the conventional cell.", "The remaining notes are on the crystal's structure and ground state.", "In a wide-gap oxide of Ti, V, Nb, Ta, Mo or W, the gap in r²SCAN is typically 0 to 15% below the measured edge of absorption, by our tests."], "values": {"r²SCAN_gap_without_the_coupling_eV": 4.35, "r²SCAN_gap_with_the_coupling_eV": 4.35, "valence_top_at": "zone-boundary point k = (0.5, 0.5, 0)", "conduction_bottom_at": "Γ", "valence_spin_splitting_meV": 0, "valence_spin_splitting_coefficient_α_eV_Å": "under 0.05", "conduction_spin_splitting_meV": 0, "conduction_spin_splitting_coefficient_α_eV_Å": "under 0.05"}, "structure": {"cell": {"a": 4.945, "c": 10.015}, "sites": [["Na", "4d", 0, 0.5, 0.25], ["Ca", "2a", 0, 0, 0], ["Ti", "2b", 0, 0, 0.5], ["O", "8i", 0.2144, 0.2144, 0.3955]], "relaxed_in": "r²SCAN", "starting_structure": "a calculated one, made by putting other elements into a structure from the Materials Project or the Crystallography Open Database and relaxing it with the learned potential PET-OMat"}, "ground_state": {"method": "r²SCAN", "program": "dft", "energy_above_hull_meV_per_atom": 83, "magnetic_order": "none"}, "notes_on_the_results": {"notes": ["Without the coupling, the valence edge at the zone-boundary point k = (0.5, 0.5, 0.5) has three levels within 174 meV. With it, the second pair of levels there lies 169 meV lower than the first, and the third 179 meV lower. The closest fit to one threefold level has a split-off energy of 15 meV. That doesn't count as a value, since unrelated levels can fit so small an energy by chance.", "Without the coupling, the conduction edge isn't a threefold level that lies clear of the other bands, so it gets no split-off energy.", "Spins at the valence edge: the band's two branches lie within 1 meV of each other. Near the zone-boundary point k = (0.5, 0.5, 0) they have no splitting that is linear in k, or one with a coefficient under 0.05 eV Å. The fit gives about 0.017, which is too small to be resolved here.", "Spins at the conduction edge: the band's two branches lie within 1 meV of each other. Near Γ they have no splitting that is linear in k, or one with a coefficient under 0.05 eV Å."]}, "run_times": {"this_property": ["r²SCAN+SOC single point with band energies (8 atoms, 75 k-points, with a search for the band edges over many further k-points): 16 s on 16 vCPUs (Intel Xeon)."]}}